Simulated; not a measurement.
{"formula": "Na6MgBr8", "space_group": "Fm-3m", "property": "relaxed structure and formation energy", "method": {"name": "r²SCAN+rVV10", "program": "dft"}, "notes": ["A learned potential took the relaxation's first steps, and DFT finished it. No distortion of lower symmetry was looked for, except any that an order of spins or orbitals brings, so the crystal may be unstable against one.", "The hull is built from a list of measured and predicted phases of these elements, in the same method. Most of those were relaxed by a learned potential and then loosely by DFT, which in a few left the potential's cell as it was.", "A label such as Br1 counts that element's sites, in the structure's order.", "The formation energy is relative to bcc Na, hcp Mg and solid Br₂.", "Our list of phases has no other structure of this formula, so none was compared.", "The gap of a halide in r²SCAN+rVV10 is typically 25 to 35% too narrow, by our tests."], "structure": {"cell": {"a": 11.712}, "sites": [["Na", "24d", 0, 0.25, 0.25], ["Mg", "4a", 0, 0, 0], ["Br", "8c", 0.25, 0.25, 0.25], ["Br", "24e", 0.2311, 0, 0]], "relaxed_in": "r²SCAN+rVV10", "before_relaxation": {"source": "a calculated one, made by putting other elements into a structure from the Materials Project or the Crystallography Open Database and relaxing it with the learned potential PET-OMat", "space_group": "Fm-3m", "cell": {"a": 12.008}, "sites": [["Na", "24d", 0, 0.25, 0.25], ["Mg", "4a", 0, 0, 0], ["Br", "8c", 0.25, 0.25, 0.25], ["Br", "24e", 0.2275, 0, 0]]}}, "values": {"formation_energy_eV_per_atom": -1.778, "energy_above_hull_meV_per_atom": 4, "cohesive_energy_eV_per_atom": 3.14, "band_gap_eV": 5.03, "gap_is_direct": true, "least_direct_gap_eV": 5.03, "density_g_per_cm3": 3.31, "volume_Å3_per_atom": 26.78, "magnetic_order": "none", "dimensions_of_bonding": 3, "is_polar": false, "nearest_neighbours_Å": {"Mg–Br": 2.71, "Na–Br": 2.93}, "neighbours": {"Na": "6 Br (2 at 2.93 and 4 at 2.94 Å) [NaBr₆ octahedron, angles 81 to 99°]", "Mg": "6 Br at 2.71 Å [MgBr₆ octahedron]", "Br1": "6 Na at 2.93 Å", "Br2": "1 Mg at 2.71 Å and 4 Na at 2.94 Å"}, "lowest_mixture_of_other_formulas": [{"formula": "NaBr", "space_group": "Fm-3m", "share_of_atoms": 0.8, "formation_energy_eV_per_atom": -1.8, "structure_is_from": "the Materials Project"}, {"formula": "MgBr2", "space_group": "P-3m1", "share_of_atoms": 0.2, "formation_energy_eV_per_atom": -1.71, "structure_is_from": "the Materials Project"}], "energy_above_that_mixture_meV_per_atom": 4}, "notes_on_the_results": {"notes": ["Through its 6 Br, Na shares edges with 8 Na and 2 Mg, and corners with 6 Na (Na–Br–Na 171 to 180°). Through its 6 Br, Mg shares edges with 12 Na.", "The relaxed crystal is itself among the listed phases, one built by analogy.", "No moments survive from a start with parallel spins.", "The band gap is direct, at Γ."], "on_the_method": {"known_error": "On compounds with a large volume per atom in our tests, it missed measured formation enthalpies by 0.06 eV per atom and volumes by 1.7% on average. Its competing phases and elements may have used any of our builds. Put on one zero, their energies agreed within 0.13 meV per atom in nine of ten, but about one magnetic run in fifty ended in another state."}}, "run_times": {"relaxation_and_ground_state": ["The learned potential PET-MAD, first guess at the structure, which DFT may not use (15 atoms): 14 s on 4 vCPUs (AMD EPYC).", "r²SCAN+rVV10 single point, 2 runs (15 atoms): 7 s (5×5×5 k-mesh) and 12 s (3×3×3 k-mesh, spin-polarised) on 4 vCPUs (Intel Xeon).", "r²SCAN+rVV10 relaxation (15 atoms, 3×3×3 k-mesh, 5 steps): 12 s on 4 vCPUs (Intel Xeon).", "r²SCAN+rVV10 single point with band energies, 2 runs (15 atoms, 3×3×3 k-mesh): 4 s (bands at 2 k-points) and 10 s (bands at 22 k-points) on 4 vCPUs (Intel Xeon).", "Together these used 3.9 vCPU-minutes."]}}